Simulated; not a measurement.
{"formula": "NiPd5S", "space_group": "P4/mmm", "property": "magnetic moments under pressure", "method": {"name": "r²SCAN, from cells of slightly less and more volume with the shape and atoms relaxed, at 0 K", "program": "dft", "known_error": "In our tests of r²SCAN on three strongly magnetic metals, the net moment's fall with pressure was within 12% of the measured one in two of them, but three times too small in YFe₂, and in 29 crystals whose d ln m/d ln V was 1 or more, another meta-GGA found no magnetic order in half, and typically differed by a factor of two in the rest."}, "notes": ["The remaining notes are on the crystal's structure and ground state.", "r²SCAN can give a metal moments that are too large, or that the real one lacks, and can choose the wrong order."], "caution": "Some of these results are doubtful; see the notes after them.", "values": {"log_moment_slope_with_log_volume": 0.44, "hydrostatic_bulk_modulus_GPa": 161}, "structure": {"cell": {"a": 3.911, "c": 6.784}, "sites": [["Ni", "1a", 0, 0, 0], ["Pd", "1c", 0.5, 0.5, 0], ["Pd", "4i", 0, 0.5, 0.2826], ["S", "1d", 0.5, 0.5, 0.5]], "relaxed_in": "r²SCAN", "starting_structure": "a calculated one from the Alexandria database"}, "ground_state": {"method": "r²SCAN", "program": "dft", "energy_above_hull_meV_per_atom": 61, "magnetic_order": "antiferromagnetic", "kind_of_order_is_decided_in_this_method": false}, "notes_on_the_results": {"notes": ["With 2% less and more volume (steps of 0.02 in ln V), and the shape and atoms relaxed, in the same magnetic order, the pressure changes by +3.40 and −3.06 GPa, which is a bulk modulus of 161 GPa. Each 1% of volume changes a by 0.32% and c by 0.37%.", "The integral of the spin density's size, which is 0.25 μB per atom, changes by −0.92% when squeezed and by +0.86% when stretched, so d ln m/d ln V is 0.44.", "Its elastic constants didn't settle whether the structure is mechanically stable, and these results are for it with its symmetry kept.", "The remaining notes are on the crystal's structure and ground state.", "The magnetic order is undecided, since the lowest states are too close to rank with confidence.", "In its magnetic order, a distortion strains the crystal by up to 0.9% and shifts atoms by up to 0.02 Å, which is averaged out in the structure that is given."]}, "run_times": {"this_property": ["r²SCAN relaxation in a fixed cell, 8 runs (14 atoms, 450 k-points, spin-polarised): from 23 s (1 step) to 1.8 min (3 steps) on 16 vCPUs, summing to 9.3 min."]}}